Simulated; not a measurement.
{"formula": "Mg2Pt3CuSi4", "space_group": "P-4m2", "property": "relaxed structure and formation energy", "method": {"name": "r²SCAN", "program": "dft", "known_error": "On alloys and other crystals with few anions or none in our tests, it missed measured formation enthalpies by 0.05 eV per atom and volumes by 1.5% on average. Its competing phases and elements may have used any of our builds. Put on one zero, their energies agreed within 0.13 meV per atom in nine of ten, but about one magnetic run in fifty ended in another state."}, "notes": ["A learned potential took the relaxation's first steps, and DFT finished it. No distortion of lower symmetry was looked for, except any that an order of spins or orbitals brings, so the crystal may be unstable against one.", "The values with spin–orbit coupling rest on a further run, with no atom moved. All the others leave it out.", "The hull is built from a list of measured and predicted phases of these elements, in the same method. Most of those were relaxed by a learned potential and then loosely by DFT, which in a few left the potential's cell as it was.", "In our tests the cohesive energies of 22 transition metals missed by 0.4 eV per atom on average, and a compound carries its elements' errors in proportion.", "The states at the Fermi level are averaged over about 0.1 eV.", "A label such as Pt1 counts that element's sites, in the structure's order.", "The formation energy is relative to hcp Mg, fcc Pt, fcc Cu and diamond Si.", "Our list of phases has no other structure of this formula, so none was compared."], "structure": {"cell": {"a": 3.859, "c": 10.648}, "sites": [["Mg", "2g", 0, 0.5, 0.2349], ["Pt", "1a", 0, 0, 0], ["Pt", "2g", 0, 0.5, 0.6384], ["Cu", "1b", 0.5, 0.5, 0], ["Si", "1c", 0.5, 0.5, 0.5], ["Si", "1d", 0, 0, 0.5], ["Si", "2g", 0, 0.5, 0.862]], "relaxed_in": "r²SCAN", "before_relaxation": {"source": "a calculated one from the Alexandria database", "space_group": "P-4m2", "cell": {"a": 3.912, "c": 10.638}, "sites": [["Mg", "2g", 0, 0.5, 0.2347], ["Pt", "1a", 0, 0, 0], ["Pt", "2g", 0, 0.5, 0.6392], ["Cu", "1b", 0.5, 0.5, 0], ["Si", "1c", 0.5, 0.5, 0.5], ["Si", "1d", 0, 0, 0.5], ["Si", "2g", 0, 0.5, 0.8636]]}}, "values": {"formation_energy_eV_per_atom": -0.533, "energy_above_hull_meV_per_atom": 98, "cohesive_energy_eV_per_atom": 4.84, "band_gap_eV": 0.0, "states_at_fermi_level_per_eV_per_atom": 0.41, "unenhanced_sommerfeld_coefficient_mJ_per_K2_per_mol_of_atoms": 0.98, "density_g_per_cm3": 8.48, "volume_Å3_per_atom": 15.86, "magnetic_order": "none", "formation_energy_with_spin_orbit_eV_per_atom": -0.53, "band_gap_with_spin_orbit_eV": 0.0, "states_at_fermi_level_with_spin_orbit_per_eV_per_atom": 0.41, "dimensions_of_bonding": 3, "is_polar": false, "nearest_neighbours_Å": {"Pt–Si": 2.38, "Cu–Si": 2.43, "Mg–Si": 2.92}, "neighbours": {"Mg": "8 Si (4 at 2.92 and 4 at 3.42 Å), 6 Pt (4 at 3.04 and 2 at 3.16 Å) and 2 Cu at 3.16 Å [1 more Si at 3.97 Å]", "Pt1": "4 Si at 2.43 Å, 4 Cu at 2.73 Å and 4 Mg at 3.16 Å", "Pt2": "5 Si (1 at 2.38 and 4 at 2.43 Å) and 4 Mg at 3.04 Å", "Cu": "4 Si at 2.43 Å, 4 Pt at 2.73 Å and 4 Mg at 3.16 Å", "Si1 and Si2": "4 Pt at 2.43 Å, 4 Si at 2.73 Å and 4 Mg at 3.42 Å", "Si3": "3 Pt (1 at 2.38 and 2 at 2.43 Å), 2 Cu at 2.43 Å and 4 Mg at 2.92 Å"}, "shortest_distances_of_other_pairs_Å": {"Mg–Mg": 3.86, "Pt–Pt": 3.86, "Cu–Cu": 3.86}, "lowest_mixture_of_other_formulas": [{"formula": "Mg4Pt7Si6", "space_group": "Im-3m", "share_of_atoms": 0.567, "formation_energy_eV_per_atom": -0.824, "structure_is_by_analogy": true}, {"formula": "Mg4Pt4Si3", "space_group": "C2/c", "share_of_atoms": 0.183, "formation_energy_eV_per_atom": -0.844, "structure_is_by_analogy": true}, {"formula": "Cu4Si", "space_group": "P2_13", "share_of_atoms": 0.125, "formation_energy_eV_per_atom": -0.081, "structure_is_from": "our own calculations"}, {"formula": "Si", "share_of_atoms": 0.125}], "energy_above_that_mixture_meV_per_atom": 98}, "notes_on_the_results": {"notes": ["No lower state came from starting with parallel spins."]}, "run_times": {"relaxation_and_ground_state": ["The learned potential PET-MAD, first guess at the structure, which DFT may not use (10 atoms): 11 s on 4 vCPUs (Intel Xeon).", "r²SCAN single point, 5 runs (10 atoms): from 10 s (196 k-points, light settings) to 40 s (588 k-points) on 4 vCPUs (Intel Xeon), summing to 1.9 min.", "r²SCAN relaxation, 2 runs (10 atoms, 5 steps): 6 s (256 k-points) and 15 s (588 k-points) on 16 vCPUs (AMD EPYC).", "r²SCAN single point with band energies (10 atoms, 294 k-points, bands at 149 k-points): 10 s on 16 vCPUs (AMD EPYC).", "r²SCAN single point with density of states (10 atoms, 128 k-points, 1,024-point k-mesh for the density of states): 53 s on 4 vCPUs (Intel Xeon).", "r²SCAN+SOC single point with density of states (10 atoms, 128 k-points, 1,024-point k-mesh for the density of states): 24 s on 16 vCPUs (AMD EPYC).", "Together these used 26 vCPU-minutes."]}}